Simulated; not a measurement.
{"formula": "Be2SeS", "space_group": "I-42d", "property": "Bader charges", "method": {"name": "r²SCAN, with Bader's analysis of the density", "program": "our DFT code", "known_error": "In our tests on over 100 crystals, our DFT code's and VASP's mean charges of an element differed by 0.01 e in the median, and by about 0.3 e at most, in perchlorates, where our DFT code's match a calculation with all the electrons."}, "notes": ["A Bader charge is not an oxidation state: in a salt it's usually smaller, and in an alloy it also counts how the atoms share the space.", "Our own script averages the atoms' charges, and gives any maximum of the density on a bond between two like atoms of a non-metal or metalloid to those atoms.", "The remaining notes are on the crystal's structure and ground state.", "The gap in r²SCAN is typically 20 to 30% too narrow, by our tests."], "structure": {"cell": {"a": 5.015, "c": 10.023}, "sites": [["Be", "8d", 0.268, 0.25, 0.125], ["Se", "4a", 0, 0, 0], ["S", "4b", 0, 0, 0.5]], "relaxed_in": "r²SCAN", "starting_structure": "a calculated one from the Alexandria database"}, "values": {"mean_charges_e": {"Be": 1.66, "Se": -1.61, "S": -1.7}, "mean_basin_volumes_Å3": {"Be": 2.1, "Se": 30.8, "S": 28.0}}, "ground_state": {"method": "r²SCAN", "program": "our DFT code", "energy_above_hull_meV_per_atom": 10, "magnetic_order": "none"}, "run_times": {"this_property": ["Our DFT code, r²SCAN single point with Bader charges (8 atoms, 288 k-points): 6 s on 4 vCPUs (AMD EPYC)."]}}